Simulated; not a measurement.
{"property": "hyperfine couplings of a paramagnetic defect, as ESR and ENDOR would see them", "host": "4H-SiC", "formula": "SiC", "defect": "O on a site of C next to an interstitial F", "symbol": "O_C–F_i", "charge": 0, "spin_S": "1/2", "lies_on": "the quasi-cubic site of C", "method": "Every coupling is calculated by DFT, and not measured, in the plane-wave PAW program VASP 6.6.1 (a patched build), with the tensors as in Szász, Hornos, Marsman and Gali (Phys. Rev. B 88, 075202). Each is under its method's name: the screened hybrid HSE06; DD-PBE0, an unscreened hybrid with a share of 1/ε∞ = 0.151 of exact exchange (with ε∞ from r²SCAN in our DFT code); the meta-GGA r²SCAN; or the GGA PBEsol. With less exact exchange a trapped carrier tends to spread further. The cell has 160 sites, on r²SCAN's lattice from our DFT code, with the Γ point alone, a cutoff of 400 eV and the PAW files C, F, O and Si_GW. The starting structure and the spin came from an earlier search over sites, shapes and spins, in r²SCAN and HSE06 in our DFT code. HSE06 relaxed it at that spin, aiming at forces under 0.05 eV/Å. Each method was then made self-consistent at that one structure and spin, from HSE06's orbitals. To show the one k-point's error, which is probably smaller in the hybrids, PBEsol was also run on a 2×2×2 Monkhorst–Pack mesh. The contact term includes VASP's perturbative term for the core's polarisation at C, F and O, which VASP finds with a GGA's potential in every method. It leaves out the frozen core's polarisation at Si. The calculation is scalar-relativistic, with no spin–orbit coupling, and so has no g shift and no orbital term. It has no vibrations either. Nuclear spins, moments and abundances are from EasySpin's table, after Stone (IAEA INDC(NDS)-0658 and 0650).", "lab_check": "For nuclei other than transition-metal guests' own, the method passed its check against 73 measured couplings of 45 centres: HSE06's median error in a coupling's size was 7%, with 65 within 30%. DD-PBE0's was 7%, r²SCAN's 10% and PBEsol's 19%. HSE06's median error in 16 measured quadrupole couplings' sizes was 8%, and 58 of 71 centres had the point group of their source's model. Signs weren't checked, and many of the measured values were read from abstracts or from others' tables. Another 8 measured centres have no finished calculation.", "known_error": "In tests in HSE06 on a few centres, the largest coupling of the atom with the most spin changed by up to 7% in a cell twice as large (5 centres, in SiC, AlN, Si₃N₄ and HfO₂), by up to 3% with a higher cutoff and finer grids (9 centres), and by under 1% when relaxed further (10). In the first two of those tests, weaker couplings changed by up to 11% and 6%. All of those were at the Γ point. For five more centres in smaller cells of InGaZnO₄, In₂O₃ and ZnO, three of them at a mean-value point, the higher cutoff and finer grids changed none by over 4%. In narrower gaps the spin reaches further, and the errors are larger: for Se⁺ in Si, in PBEsol, 512 sites on a mesh changed the nearest Si's coupling by about 20%, and a weaker one by over a factor of two. Each PAW file was tested on a few small radicals or free ions, against all-electron X2C in PySCF in the same functional, with the coupling's operator by our own code. Each isotope below has VASP's error in a for the worst test with s-like spin, and for the worst with pure p or d spin, whose a comes from polarisation alone, where there was such a test. Those errors are percentages of the all-electron HSE06 value, and a positive one lies on the side away from zero. With p or d spin, much of r²SCAN's and PBEsol's difference from HSE06 in a is this error in the core's treatment, so b and the atoms' spins compare the functionals more fairly. The field gradients weren't tested in that way. Quadrupole couplings of B, Zn, Ga, Ge and In may be somewhat off. Searching 61 defects again, with three times the random moves, found a lower state at 7 of their 183 stable charges (4%).", "definitions": "Couplings are for H = S·A·I, with the state's whole spin S, and include the sign of the isotope's magnetic moment. The isotropic part a is the contact term. The axial part b is half of the dipolar principal value of largest size, so an axial tensor has a + 2b along its axis and a − b across it. At g = 2, 28.0 MHz splits a line by 1 mT. Vzz is the electric field gradient's principal value of largest size, and η is |Vxx − Vyy|/|Vzz|. In the methods other than HSE06, b and Vzz are from the principal values whose axes lie nearest to HSE06's. An atom's spin is the net spin, in electrons, of all the space that is nearer to it than to any other atom, so a vacancy's is shared among its neighbours. The parts by angular momentum are those within its PAW sphere, which misses much of a diffuse orbital and can take in some of a neighbour's. Places are in Å from the defect's middle. They and the axes are in the Cartesian frame of the primitive cell below. A small v is a vacancy.", "structure_in_HSE06": {"in_words": "One F lies between the sites, with 2 Si at 1.67 to 1.98 Å and 1 O at 2.09 Å. One O lies 0.88 Å from a 4-fold site of C, with 2 Si at 1.63 Å and 1 F at 2.09 Å. Those two atoms are 2.09 Å apart.", "atoms_as_element_x_y_z_spin": ["F 0.71 -0.40 -0.65 0.02", "O -0.71 0.40 0.65 0.01", "Si -1.80 -0.79 0.86 0.01", "Si -0.21 1.94 0.86 0.01", "Si 0.00 0.00 -2.11 0.02", "Si 1.83 -1.06 0.84 0.31", "C 1.50 0.98 -2.52 0.00", "C -0.10 -1.79 -2.52 0.00", "C 1.46 -2.69 0.08 0.02", "C 3.07 0.08 0.09 0.02", "Si 3.00 0.07 -1.80 0.02", "C -1.69 -0.86 2.71 0.00", "C -0.10 1.88 2.71 0.00", "C -1.68 2.78 0.12 0.00", "Si 1.44 -2.64 -1.80 0.02", "C -3.27 0.06 0.12 0.00"]}, "spin_on_all_atoms_by_element": {"HSE06": {"C": 0.24, "F": 0.02, "O": 0.01, "Si": 0.73}, "DD-PBE0": {"C": 0.24, "F": 0.02, "O": 0.01, "Si": 0.72}, "r²SCAN": {"C": 0.24, "F": 0.02, "O": 0.01, "Si": 0.73}, "PBEsol": {"C": 0.27, "F": 0.02, "O": 0.01, "Si": 0.7}, "PBEsol on the mesh": {"C": 0.28, "F": 0.02, "O": 0.01, "Si": 0.69}}, "isotopes": {"¹⁹F": {"I": "1/2", "γ/2π_MHz/T": 40.078, "natural_abundance_percent": 100.0, "tests_on_radicals": {"with s-like spin": {"all_electron_a_in_HSE06_MHz": 999, "VASP's_error_percent": {"HSE06": -1, "r²SCAN": 7, "PBEsol": 0}}, "with pure p spin": {"all_electron_a_in_HSE06_MHz": 153, "VASP's_error_percent": {"HSE06": 32, "r²SCAN": 205, "PBEsol": 59}}, "VASP's_error_in_b_in_HSE06_percent": 1}}, "¹⁷O": {"I": "5/2", "γ/2π_MHz/T": -5.774, "Q_barn": -0.0256, "natural_abundance_percent": 0.038, "tests_on_radicals": {"with s-like spin": {"all_electron_a_in_HSE06_MHz": -275, "VASP's_error_percent": {"HSE06": 3, "r²SCAN": 15, "PBEsol": 6}}, "with pure p spin": {"all_electron_a_in_HSE06_MHz": -58.8, "VASP's_error_percent": {"HSE06": 5, "r²SCAN": 69, "PBEsol": 19}}, "VASP's_error_in_b_in_HSE06_percent": 2}}, "²⁹Si": {"I": "1/2", "γ/2π_MHz/T": -8.465, "natural_abundance_percent": 4.6832, "tests_on_radicals": {"with s-like spin": {"all_electron_a_in_HSE06_MHz": -416, "VASP's_error_percent": {"HSE06": 1, "r²SCAN": -5, "PBEsol": 2}}, "with pure p spin": {"all_electron_a_in_HSE06_MHz": -145, "VASP's_error_percent": {"HSE06": 3, "r²SCAN": -15, "PBEsol": 8}}, "VASP's_error_in_b_in_HSE06_percent": -1}}, "¹³C": {"I": "1/2", "γ/2π_MHz/T": 10.708, "natural_abundance_percent": 1.07, "tests_on_radicals": {"with s-like spin": {"all_electron_a_in_HSE06_MHz": 288, "VASP's_error_percent": {"HSE06": 1, "r²SCAN": 9, "PBEsol": 5}}, "with pure p spin": {"all_electron_a_in_HSE06_MHz": 83.2, "VASP's_error_percent": {"HSE06": 5, "r²SCAN": 40, "PBEsol": 19}}, "VASP's_error_in_b_in_HSE06_percent": 3}}}, "about_the_shells": "No symmetry was imposed on the runs. The approximate point group has those of the crystal's operations that keep the nearby atoms within 0.07 Å (0.2 Å in a flexible network, if its bonds match), and the main spins and their couplings within 15%, in HSE06 or on a mesh if one was run. Spins and tensors are averaged over it, since the supercell and its k-point often have less symmetry than the defect. Where they split like nuclei by more than that, the group found is too low. A shell is the nuclei of one element that lie about as far from the defect's middle and whose principal values match within about 5% of the largest, by symmetry or by chance. Its values are their mean, and its place, neighbours and axis are those of one of them. Only the defect's own atoms, those with the most spin and the most strongly coupled are given, and none that lies nearly as close to the defect's image in the next cell. The values are for one frozen structure, whose spin can be gathered on fewer atoms than ESR finds. A real centre that hops or tunnels between like distortions shows their average, and one on another of the host's sites may differ.", "approximate_point_group": "Cs", "shells": [{"nucleus": "¹⁹F", "count": 1, "role": "the defect's own", "place_Å": "0.71 -0.40 -0.65", "from_the_nearest_atom_with_the_most_spin_Å": 1.98, "neighbours": "2 Si at 1.67 to 1.98 Å", "spin_on_each_atom": {"HSE06": 0.021, "DD-PBE0": 0.02, "r²SCAN": 0.019, "PBEsol": 0.02, "PBEsol on the mesh": 0.018}, "spin_in_its_sphere_in_HSE06": {"s": 0.005, "p": 0.002}, "isotropic_a_MHz": {"HSE06": 493, "DD-PBE0": 492, "r²SCAN": 468, "PBEsol": 484, "PBEsol on the mesh": 432}, "core's_part_of_a_in_HSE06_MHz": 5.62, "axial_b_MHz": {"HSE06": 8.36, "DD-PBE0": 7.95, "r²SCAN": 8.82, "PBEsol": 7.14, "PBEsol on the mesh": 5.47}, "principal_values_in_HSE06_MHz": [510, 485, 484], "axis_of_b_in_HSE06": "0.31 -0.18 0.93"}, {"nucleus": "¹⁷O", "count": 1, "role": "the defect's own", "place_Å": "-0.71 0.40 0.65", "from_the_nearest_atom_with_the_most_spin_Å": 2.94, "neighbours": "2 Si at 1.63 Å", "spin_on_each_atom": {"HSE06": 0.011, "DD-PBE0": 0.011, "r²SCAN": 0.011, "PBEsol": 0.012, "PBEsol on the mesh": 0.013}, "spin_in_its_sphere_in_HSE06": {"s": 0.003}, "isotropic_a_MHz": {"HSE06": -28.9, "DD-PBE0": -30.8, "r²SCAN": -28.0, "PBEsol": -35.9, "PBEsol on the mesh": -33.4}, "core's_part_of_a_in_HSE06_MHz": -0.55, "axial_b_MHz": {"HSE06": -0.44, "DD-PBE0": -0.43, "r²SCAN": -0.46, "PBEsol": -0.37, "PBEsol on the mesh": -0.75}, "principal_values_in_HSE06_MHz": [-29.8, -28.5, -28.4], "axis_of_b_in_HSE06": "0.79 -0.46 -0.40", "quadrupole_coupling_eQVzz/h_MHz": {"HSE06": -5.94, "DD-PBE0": -5.85, "r²SCAN": -5.85, "PBEsol": -5.5, "PBEsol on the mesh": -5.53}, "η_in_HSE06": 0.06}, {"nucleus": "²⁹Si", "count": 1, "role": "the one with the most spin in HSE06", "place_Å": "1.83 -1.06 0.84", "neighbours": "3 C at 1.84 to 1.85 Å and 1 F at 1.98 Å", "spin_on_each_atom": {"HSE06": 0.312, "DD-PBE0": 0.296, "r²SCAN": 0.314, "PBEsol": 0.249, "PBEsol on the mesh": 0.235}, "spin_in_its_sphere_in_HSE06": {"s": 0.011, "p": 0.132, "d": 0.011}, "isotropic_a_MHz": {"HSE06": -79.6, "DD-PBE0": -71.0, "r²SCAN": -108, "PBEsol": -57.7, "PBEsol on the mesh": -55.3}, "axial_b_MHz": {"HSE06": -44.3, "DD-PBE0": -42.6, "r²SCAN": -43.7, "PBEsol": -37.0, "PBEsol on the mesh": -35.1}, "principal_values_in_HSE06_MHz": [-168, -35.6, -35.2], "axis_of_b_in_HSE06": "0.82 -0.47 0.33"}, {"nucleus": "²⁹Si", "count": 1, "place_Å": "-0.12 0.07 3.25", "from_the_nearest_atom_with_the_most_spin_Å": 3.3, "neighbours": "4 C at 1.89 to 1.90 Å", "spin_on_each_atom": {"HSE06": 0.02, "DD-PBE0": 0.019, "r²SCAN": 0.021, "PBEsol": 0.018, "PBEsol on the mesh": 0.015}, "spin_in_its_sphere_in_HSE06": {"s": 0.01, "p": 0.007, "d": 0.001}, "isotropic_a_MHz": {"HSE06": -89.9, "DD-PBE0": -89.9, "r²SCAN": -90.9, "PBEsol": -88.1, "PBEsol on the mesh": -77.4}, "axial_b_MHz": {"HSE06": -2.2, "DD-PBE0": -2.03, "r²SCAN": -2.19, "PBEsol": -1.62, "PBEsol on the mesh": -1.43}, "principal_values_in_HSE06_MHz": [-94.3, -87.9, -87.4], "axis_of_b_in_HSE06": "0.81 -0.47 -0.34"}, {"nucleus": "¹³C", "count": 2, "place_Å": "6.09 0.05 0.11", "from_the_nearest_atom_with_the_most_spin_Å": 4.46, "neighbours": "4 Si at 1.87 to 1.89 Å", "spin_on_each_atom": {"HSE06": 0.014, "DD-PBE0": 0.013, "r²SCAN": 0.014, "PBEsol": 0.013, "PBEsol on the mesh": 0.015}, "spin_in_its_sphere_in_HSE06": {"s": 0.004, "p": 0.005}, "isotropic_a_MHz": {"HSE06": 33.5, "DD-PBE0": 33.7, "r²SCAN": 33.6, "PBEsol": 34.2, "PBEsol on the mesh": 37.9}, "core's_part_of_a_in_HSE06_MHz": -0.2, "axial_b_MHz": {"HSE06": 1.06, "DD-PBE0": 1.01, "r²SCAN": 1.05, "PBEsol": 0.88, "PBEsol on the mesh": 0.98}, "principal_values_in_HSE06_MHz": [35.7, 32.5, 32.4], "axis_of_b_in_HSE06": "0.80 0.49 -0.36"}, {"nucleus": "²⁹Si", "count": 2, "place_Å": "6.06 0.06 3.27", "from_the_nearest_atom_with_the_most_spin_Å": 5.0, "neighbours": "4 C at 1.88 to 1.89 Å", "spin_on_each_atom": {"HSE06": 0.007, "DD-PBE0": 0.007, "r²SCAN": 0.007, "PBEsol": 0.006, "PBEsol on the mesh": 0.006}, "spin_in_its_sphere_in_HSE06": {"s": 0.003, "p": 0.002}, "isotropic_a_MHz": {"HSE06": -23.5, "DD-PBE0": -23.4, "r²SCAN": -24.6, "PBEsol": -22.6, "PBEsol on the mesh": -20.6}, "axial_b_MHz": {"HSE06": -0.81, "DD-PBE0": -0.76, "r²SCAN": -0.9, "PBEsol": -0.61, "PBEsol on the mesh": -0.53}, "principal_values_in_HSE06_MHz": [-25.1, -22.7, -22.6], "axis_of_b_in_HSE06": "0.78 0.55 0.28"}, {"nucleus": "¹³C", "count": 2, "place_Å": "3.07 0.08 0.09", "from_the_nearest_atom_with_the_most_spin_Å": 1.84, "neighbours": "4 Si at 1.84 to 1.89 Å", "spin_on_each_atom": {"HSE06": 0.023, "DD-PBE0": 0.022, "r²SCAN": 0.021, "PBEsol": 0.022, "PBEsol on the mesh": 0.022}, "spin_in_its_sphere_in_HSE06": {"s": 0.003, "p": -0.004}, "isotropic_a_MHz": {"HSE06": 23.2, "DD-PBE0": 22.7, "r²SCAN": 26.6, "PBEsol": 20.2, "PBEsol on the mesh": 21.2}, "core's_part_of_a_in_HSE06_MHz": 1.39, "axial_b_MHz": {"HSE06": 0.91, "DD-PBE0": 0.87, "r²SCAN": 0.93, "PBEsol": 0.82, "PBEsol on the mesh": 0.89}, "principal_values_in_HSE06_MHz": [25.0, 22.5, 22.1], "axis_of_b_in_HSE06": "-0.33 0.91 -0.26"}, {"nucleus": "²⁹Si", "count": 2, "place_Å": "4.55 -0.85 0.75", "from_the_nearest_atom_with_the_most_spin_Å": 2.73, "neighbours": "4 C at 1.87 to 1.89 Å", "spin_on_each_atom": {"HSE06": 0.058, "DD-PBE0": 0.056, "r²SCAN": 0.057, "PBEsol": 0.049, "PBEsol on the mesh": 0.046}, "spin_in_its_sphere_in_HSE06": {"s": 0.001, "p": 0.004, "d": 0.013}, "isotropic_a_MHz": {"PBEsol": -8.99, "PBEsol on the mesh": -12.4}, "axial_b_MHz": {"HSE06": -1.82, "DD-PBE0": -1.82, "r²SCAN": -1.81, "PBEsol": -1.74, "PBEsol on the mesh": -1.44}, "principal_values_in_HSE06_MHz": [-11.9, -6.55, -6.36], "axis_of_b_in_HSE06": "0.70 0.59 -0.41"}], "agreement_between_methods": {"about": "Each is against HSE06. The overlap is 1 − Σ|s − s′|/Σ(|s| + |s′|) over all atoms, and is 1 where their spins are the same. The counts and the mean are over the shells above that have a principal value of 5 MHz or more in HSE06, and the mean is of the changes' sizes, in the principal value whose axis lies nearest to that of HSE06's largest.", "DD-PBE0": {"overlap_of_the_atoms'_spins": 0.97, "shells_with_the_same_sign_of_a": "8 of 8", "same_strongest_shell": true, "mean_change_in_the_largest_principal_value_percent": 2}, "r²SCAN": {"overlap_of_the_atoms'_spins": 0.98, "shells_with_the_same_sign_of_a": "8 of 8", "same_strongest_shell": true, "mean_change_in_the_largest_principal_value_percent": 7}, "PBEsol": {"overlap_of_the_atoms'_spins": 0.9, "shells_with_the_same_sign_of_a": "8 of 8", "same_strongest_shell": true, "mean_change_in_the_largest_principal_value_percent": 9}}, "host_crystal": {"space_group": "P6_3mc", "primitive_cell_Å": ["3.0779 0.0000 0.0000", "-1.5390 2.6655 0.0000", "0.0000 0.0000 10.0772"], "supercell_matrix": [[0, 4, 0], [2, -1, -1], [-5, -2, 0]], "nearest_image_Å": 12.3}, "run_times": ["a rough start in PBEsol or PBEsol+U, an HSE06 relaxation, and the couplings in HSE06 and then in the three other methods, and in PBEsol on a mesh, in VASP (161 atoms): 3,653 s on 16 vCPUs (AMD EPYC)."]}